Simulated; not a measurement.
{"formula": "BaMgGa", "space_group": "P-62m", "property": "electric field gradients and quadrupole couplings", "method": {"name": "r²SCAN", "program": "dft", "known_error": "In our tests on 74 crystals, none a known magnet or with a U, 83 quadrupole couplings lay typically 10% from the measured ones, but small ones can be far off, and in four salts with nearly degenerate d orbitals Fe's Mössbauer splittings were mostly 1.6 to 3 times too large."}, "notes": ["The gradients are for atoms at rest. Vzz is the tensor's principal value of largest size. A coupling is the size of eQVzz/h, for the isotope's tabulated quadrupole moment Q (Stone, IAEA, INDC(NDS)-0833, 2021). A site's number counts its element's sites in the structure's order.", "The gradients are those of the magnetic state, whose order, uneven filling of the orbitals or slight distortion can give a site a gradient or an asymmetry that the structure's symmetry forbids. Where it makes a site's atoms differ, the largest is given. An NQR line leaves out the hyperfine field of that order, which would split it."], "caution": "Some of these results are doubtful; see the notes after them.", "values": {"sites": {"Ba": {"Vzz_1e21_V_per_m2": -4.8, "asymmetry": 0.26, "isotope": "137Ba", "quadrupole_coupling_size_MHz": 27.4, "highest_NQR_line_MHz": 13.8}, "Mg": {"Vzz_1e21_V_per_m2": 0.1, "asymmetry": 0.03, "isotope": "25Mg", "quadrupole_coupling_size_MHz": 0.479, "highest_NQR_line_MHz": 0.144}, "Ga1": {"Vzz_1e21_V_per_m2": -1.38, "asymmetry": 0.0, "Vzz_axis": "along c", "isotope": "69Ga", "quadrupole_coupling_size_MHz": 5.72, "highest_NQR_line_MHz": 2.86}, "Ga2": {"Vzz_1e21_V_per_m2": 2.93, "asymmetry": 0.0, "Vzz_axis": "along c", "isotope": "69Ga", "quadrupole_coupling_size_MHz": 12.1, "highest_NQR_line_MHz": 6.06}}}, "structure": {"cell": {"a": 8.119, "c": 4.797}, "sites": [["Ba", "3f", 0.4235, 0, 0], ["Mg", "3g", 0.7716, 0, 0.5], ["Ga", "1a", 0, 0, 0], ["Ga", "2d", "1/3", "2/3", 0.5]], "relaxed_in": "r²SCAN", "starting_structure": "a calculated one from the Alexandria database"}, "ground_state": {"method": "r²SCAN", "program": "dft", "energy_above_hull_meV_per_atom": 74, "magnetic_order": "antiferromagnetic"}, "notes_on_the_results": {"notes": ["At Ga1, a coarser mesh of k-points changes the gradient by 5%.", "By Löwdin's projections, Ga1's p orbital along the axis of Vzz holds 1.19 electrons, and the two across it 1.00 each on average; Ga2's p orbital along the axis of Vzz holds 0.68 electrons, and the two across it 0.92 each on average. These counts move charge from anions to cations, so they compare only between sites with like neighbours, and to about 0.03 electron. In our tests such counts followed large changes of a gradient, but not always those of about 10%.", "At Ba and Mg, a coarser mesh of k-points may change the gradient by up to a quarter, or by 0.04 × 10²¹ V/m² where it is small.", "The remaining notes are on the crystal's structure and ground state.", "The crystal lies 74 meV per atom above another structure of this formula, one from OQMD in space group P4/nmm.", "DFT often gives a metal weak moments that the real one lacks, so this one's may not be real."]}, "run_times": {"this_property": ["r²SCAN single point with electric field gradients, 2 runs (18 atoms, spin-polarised): 29 s (6×6×6 k-mesh) and 37 s (448 k-points) on 16 vCPUs (AMD EPYC).", "r²SCAN single point (18 atoms, 6×6×6 k-mesh, spin-polarised): 40 s on 16 vCPUs (AMD EPYC).", "Together these used 28 vCPU-minutes."]}}